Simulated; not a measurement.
{"formula": "RbFeP2O7", "space_group": "P2_1/c", "property": "magnetic ordering temperature, exchange couplings and magnons", "method": {"name": "r²SCAN+U (U = 2.5 eV on Fe) fit to collinear orders' energies, with a classical Monte Carlo", "program": "The DFT code and UppASD 6.0.2", "known_error": "On oxides and fluorides with a U it was mostly too low, and came within a quarter of the measured ordering temperature for 7 of 9 in our first test but only 1 of 11 in a second, where it gave 0.1 to 2 times the measured one, and it was far too high for a ferromagnetic iodide."}, "notes": ["These values belong to the calculated collinear order, which may well not be the real one, and another order would have others.", "The couplings are from the energies of collinear orders, with the relaxed crystal held. 23 runs were made, in cells of up to 88 atoms. The k-meshes have 12 to 20 points.", "The model leaves out anisotropy, which can hold a collinear order against a small gain.", "The Curie–Weiss temperature is much rougher than an ordering temperature, and can have the wrong sign where couplings compete.", "A coupling's neighbours are the number of such pairs that an atom of its first site has, on average.", "With the same couplings, quantum spins S would have mean-field and Curie–Weiss temperatures (S + 1)/S times as large as these classical ones.", "With a U the couplings and magnons may still be too strong. Classical spins order too low, which can hide that in the temperature.", "The remaining notes are on the crystal's structure and ground state.", "In our tests on oxides, the gap in r²SCAN with a U missed measured ones by 0.5 eV on average, and was about as often too wide as too narrow.", "r²SCAN+U can choose the wrong magnetic order, or give one to a crystal that really has none."], "caution": "Some of these results are doubtful; see the notes after them.", "values": {"neel_temperature_K": null, "mean_field_temperature_K": null, "curie_weiss_temperature_K": -59, "model_keeps_the_order": false, "magnon_bandwidth_meV": null, "mean_spins_with_what_they_induce_μB": {"Fe": 5.0}, "chief_couplings": [{"pair": "Fe–Fe", "distance_Å": 5.14, "neighbours": 2, "spins": "opposed", "J_meV": -1.08}, {"pair": "Fe–Fe", "distance_Å": 5.2, "neighbours": 1, "spins": "parallel", "J_meV": -1.47}, {"pair": "Fe–Fe", "distance_Å": 5.2, "neighbours": 1, "spins": "parallel", "J_meV": -0.56}, {"pair": "Fe–Fe", "distance_Å": 6.13, "neighbours": 2, "spins": "opposed", "J_meV": -1.31}, {"pair": "Fe–Fe", "distance_Å": 6.36, "neighbours": 1, "spins": "parallel", "J_meV": 0.02}, {"pair": "Fe–Fe", "distance_Å": 6.41, "neighbours": 2, "spins": "opposed", "J_meV": -4.06}, {"pair": "Fe–Fe", "distance_Å": 6.89, "neighbours": 1, "spins": "parallel", "J_meV": -0.02}, {"pair": "Fe–Fe", "distance_Å": 7.51, "neighbours": 2, "spins": "parallel", "J_meV": -0.03}, {"pair": "Fe–Fe", "distance_Å": 8.32, "neighbours": 2, "spins": "parallel", "J_meV": -0.06}]}, "structure": {"cell": {"a": 7.509, "b": 10.04, "c": 8.317, "beta": 105.71}, "sites": [["Rb", "4e", 0.185, 0.1862, 0.0498], ["Fe", "4e", 0.2373, 0.5996, 0.2595], ["P", "4e", 0.1326, 0.5952, 0.8318], ["P", "4e", 0.4347, 0.6333, 0.6871], ["O", "4e", 0.0036, 0.5039, 0.2731], ["O", "4e", 0.0859, 0.7347, 0.7607], ["O", "4e", 0.149, 0.5869, 0.0152], ["O", "4e", 0.3208, 0.6044, 0.5109], ["O", "4e", 0.3319, 0.5556, 0.8075], ["O", "4e", 0.371, 0.0761, 0.77], ["O", "4e", 0.444, 0.7201, 0.2369]], "relaxed_in": "r²SCAN+U (U = 2.5 eV on Fe)", "starting_structure": "a measured one from the Crystallography Open Database"}, "ground_state": {"method": "r²SCAN+U", "program": "dft", "energy_above_hull_meV_per_atom": 0, "magnetic_order": "antiferromagnetic"}, "notes_on_the_results": {"notes": ["They are fitted to E = −Σ J e·e over pairs of unit vectors, so a positive J favours parallel spins. There are 13 couplings, out to 9.4 Å, which take in those of longer bonds. Of the couplings, 4 are too small to tell from none, and taken as none. The fit misses the energies by 0.01 meV per spin, where those energies span 13 meV per spin.", "All of one atom's couplings add up to: Fe +10.7 meV. In such a sum each counts as positive where it favours this order. In the model, parallel spins lie 13 meV per spin above this order, with the structure held.", "Cooled in UppASD, the model ends in a spiral or canted state, 0.29 meV per spin below this order. That gain is 5.2% of the cooled state's energy. In that state the Fe–Fe pairs at 5.14 Å that are opposed in this order have a mean cosine of −0.26, and the Fe–Fe pairs at 5.20 Å that are parallel in this order have a mean cosine of −0.05.", "In a classical Monte Carlo (UppASD) the cooled state orders at 21 K, against 44 K in mean field. Since that state isn't the collinear order that was calculated, neither of its temperatures is given as a value."]}, "run_times": {"this_property": ["r²SCAN+U single point, 23 runs (spin-polarised): from 19 s (44 atoms, 20 k-points) to 42 s (88 atoms, 12 k-points) on 16 vCPUs (AMD EPYC), summing to 12 min.", "UppASD, classical Heisenberg Monte Carlo temperature scan with the model's ground state (4 spins and 28 couplings per cell, supercells of some thousands of spins): 21 s on 16 vCPUs (AMD EPYC).", "Together these used 3.2 vCPU-hours."]}}